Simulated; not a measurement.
{"formula": "Ba2CaCrN4", "space_group": "Pmmn", "property": "relaxed structure and formation energy", "method": {"name": "r²SCAN", "program": "dft", "known_error": "On compounds other than oxides and halides in our tests, it missed measured formation enthalpies by 0.06 eV per atom and volumes by 1.6% on average. Its competing phases and elements may have used any of our builds. Put on one zero, their energies agreed within 0.13 meV per atom in nine of ten, but about one magnetic run in fifty ended in another state."}, "notes": ["A learned potential took the relaxation's first steps, and DFT finished it. No distortion of lower symmetry was looked for, except any that an order of spins or orbitals brings, so the crystal may be unstable against one.", "The hull is built from a list of measured and predicted phases of these elements, in the same method. Most of those were relaxed by a learned potential and then loosely by DFT, which in a few left the potential's cell as it was.", "In our tests the cohesive energies of 22 transition metals missed by 0.4 eV per atom on average, and a compound carries its elements' errors in proportion.", "A label such as N1 counts that element's sites, in the structure's order.", "The formation energy is relative to bcc Ba, fcc Ca, antiferromagnetic bcc Cr and N₂ molecules.", "Our list of phases has no other structure of this formula, so none was compared."], "caution": "Some of these results are doubtful; see the notes after them.", "values": {"formation_energy_eV_per_atom": -0.998, "energy_above_hull_meV_per_atom": 96, "cohesive_energy_eV_per_atom": 4.6, "band_gap_eV": 1.07, "gap_is_direct": false, "least_direct_gap_eV": 1.19, "density_g_per_cm3": 4.89, "volume_Å3_per_atom": 17.95, "magnetic_order": "none", "dimensions_of_bonding": 3, "is_polar": false, "nearest_neighbours_Å": {"Cr–N": 1.74, "Ca–N": 2.28, "Ba–N": 2.74}, "neighbours": {"Ba": "7 N at 2.74 to 3.08 Å [1 more N at 3.62 Å]", "Ca": "4 N (2 at 2.28 and 2 at 2.45 Å) [CaN₄, with angles of 89, 101 and 149°]", "Cr": "4 N (2 at 1.74 and 2 at 1.75 Å) [CrN₄ tetrahedron, angles 105 to 117°]", "N1": "1 Cr at 1.74 Å, 1 Ca at 2.45 Å and 3 Ba (1 at 2.74 and 2 at 3.08 Å)", "N2": "1 Cr at 1.75 Å, 1 Ca at 2.28 Å and 4 Ba (2 at 2.79 and 2 at 2.88 Å)"}, "shortest_distances_of_other_pairs_Å": {"Ba–Cr": 3.31, "Ba–Ca": 3.48, "Ba–Ba": 3.76, "Ca–Cr": 3.84}, "lowest_mixture_of_other_formulas": [{"formula": "Ba3Ca3Cr2N8", "space_group": "P2_12_12_1", "share_of_atoms": 0.667, "formation_energy_eV_per_atom": -1.124, "structure_is_by_analogy": true}, {"formula": "Ba3CrN4", "space_group": "Pbca", "share_of_atoms": 0.333, "formation_energy_eV_per_atom": -1.035, "structure_is_by_analogy": true}], "energy_above_that_mixture_meV_per_atom": 96}, "structure": {"origin_choice": 2, "cell": {"a": 5.958, "b": 7.669, "c": 6.284}, "sites": [["Ba", "4e", 0.25, 0.0046, 0.231], ["Ca", "2a", 0.25, 0.25, 0.7653], ["Cr", "2b", 0.25, 0.75, 0.8057], ["N", "4e", 0.25, 0.5574, 0.6605], ["N", "4f", 0.5172, 0.25, 0.024]], "relaxed_in": "r²SCAN", "before_relaxation": {"source": "a calculated one from the Alexandria database", "space_group": "Pmmn", "origin_choice": 2, "cell": {"a": 6.019, "b": 7.744, "c": 6.34}, "sites": [["Ba", "4e", 0.25, 0.0048, 0.2307], ["Ca", "2a", 0.25, 0.25, 0.7669], ["Cr", "2b", 0.25, 0.75, 0.8061], ["N", "4e", 0.25, 0.557, 0.6607], ["N", "4f", 0.5169, 0.25, 0.0227]]}}, "notes_on_the_results": {"notes": ["In a separate calculation of its elastic constants at 0 K, a strain lowered the structure's energy, so it came out mechanically unstable. These values are for it undistorted.", "Through its 7 N, Ba shares edges with 6 Ba, 3 Ca and 3 Cr, and corners with 6 Ba, 1 Ca and 1 Cr. Through its 4 N, Ca shares edges with 6 Ba, and corners with 2 Ba and 4 Cr. Through its 4 N, Cr shares edges with 6 Ba, and corners with 2 Ba and 4 Ca.", "No moments survive from a start with parallel spins.", "The band gap is indirect, from the zone-boundary point k = (0, 0, 0.5) to Γ. The least direct gap lies at a point near k = (0, 0, 0.26). Here k is in the reciprocal axes of the conventional cell.", "At its size, the gap in r²SCAN is typically 20 to 40% too narrow, by our tests, and can be under half the real one."]}, "run_times": {"relaxation_and_ground_state": ["The learned potential PET-OMat, first guess at the structure, which DFT may not use (16 atoms): 7 s on 4 vCPUs (Intel Xeon).", "r²SCAN single point, 2 runs (16 atoms): 17 s (144 k-points) and 18 s (36 k-points, spin-polarised) on 4 vCPUs (AMD EPYC).", "r²SCAN relaxation (16 atoms, 36 k-points, 6 steps): 19 s on 4 vCPUs (AMD EPYC).", "r²SCAN single point with band energies (16 atoms, 36 k-points, bands at 73 k-points): 9 s on 16 vCPUs (AMD EPYC).", "r²SCAN single point with band energies (16 atoms, 36 k-points, bands at 22 k-points): 15 s on 4 vCPUs (AMD EPYC).", "Together these used 7.5 vCPU-minutes."]}}